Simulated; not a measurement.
{"formula": "K2ZrI6", "space_group": "R-3", "property": "electric field gradients and quadrupole couplings", "method": {"name": "r²SCAN+rVV10", "program": "dft", "known_error": "In our tests on 74 crystals, 83 quadrupole couplings of various elements lay typically 10% from the measured ones, and within 25% four times in five, though small ones can be far off."}, "notes": ["The gradients are for atoms at rest. Vzz is the tensor's principal value of largest size. A coupling is the size of eQVzz/h, for the isotope's tabulated quadrupole moment Q (Stone, IAEA, INDC(NDS)-0833, 2021).", "Spin–orbit coupling is left out, which can move the gradients at and beside I. In our tests it moved some heavy elements' by next to nothing, and Bi's in Bi₂Se₃ by over half.", "The remaining notes are on the crystal's structure and ground state.", "The gap of a halide in r²SCAN+rVV10 is typically 25 to 35% too narrow, by our tests.", "With spin–orbit coupling a gap in r²SCAN+rVV10 is usually too narrow, so it needn't be nearer the real one than the gap without."], "caution": "The crystal's structure or ground state is in some doubt; see the notes after the results.", "values": {"sites": {"K": {"Vzz_1e21_V_per_m2": 0.75, "asymmetry": 0.0, "isotope": "39K", "quadrupole_coupling_size_MHz": 1.09, "highest_NQR_line_MHz": 0.546}, "Zr": {"Vzz_1e21_V_per_m2": 0.48, "asymmetry": 0.0, "isotope": "91Zr", "quadrupole_coupling_size_MHz": 2.03, "highest_NQR_line_MHz": 0.608}, "I": {"Vzz_1e21_V_per_m2": 19.2, "asymmetry": 0.13, "Vzz_axis": "towards a neighbouring Zr", "isotope": "127I", "quadrupole_coupling_size_MHz": 320, "highest_NQR_line_MHz": 95.6}}}, "structure": {"cell": {"a": 8.135, "c": 19.337}, "sites": [["K", "6c", 0, 0, 0.2691], ["Zr", "3a", 0, 0, 0], ["I", "18f", 0.0892, 0.3231, 0.0849]], "relaxed_in": "r²SCAN+rVV10", "starting_structure": "a calculated one, made by putting other elements into a structure from the Materials Project or the Crystallography Open Database and relaxing it with the learned potential PET-OMat"}, "ground_state": {"method": "r²SCAN+rVV10", "program": "dft", "energy_above_hull_meV_per_atom": 19, "magnetic_order": "none"}, "notes_on_the_results": {"notes": ["Among the atoms of I, Vzz lies along 3 different directions.", "By Löwdin's projections, I's p orbital along the axis of Vzz holds 1.69 electrons, and the two across it 1.86 each on average. These counts move charge from anions to cations, so they compare only between sites with like neighbours, and to about 0.03 electron. In our tests an imbalance of under 0.2 electron followed the gradient poorly.", "The remaining notes are on the crystal's structure and ground state.", "The crystal's relaxation moved far from the starting structure.", "The crystal's strongest bonds, judged by their lengths, formed layers before its relaxation, and now form a three-dimensional network.", "The crystal lies 19 meV per atom above another structure of this formula, one from Alexandria in space group P2_1/c."]}, "run_times": {"this_property": ["r²SCAN+rVV10 single point with electric field gradients (9 atoms, 5×5×5 k-mesh): 32 s on 4 vCPUs (Intel Xeon).", "r²SCAN+rVV10 single point (9 atoms, 5×5×5 k-mesh): 43 s on 4 vCPUs (Intel Xeon).", "Together these used 5.0 vCPU-minutes."]}}